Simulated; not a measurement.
{"formula": "Th5AsS4", "space_group": "Immm", "property": "plasma frequency and Fermi velocity", "method": {"name": "r²SCAN", "program": "The DFT code and BoltzTraP2 26.3.1", "known_error": "In our tests on 28 metals, its plasma frequencies missed the measured ones by 13% in the median and were mostly too high, most of all in the magnets Fe and FeSn, at 1.7 and 2.6 times the measured."}, "notes": ["BoltzTraP2 interpolated the bands from 7623 irreducible k-points. The sums over the Fermi surface are at 300 K, without spin–orbit coupling. The plasma frequency is Drude's, unscreened. All electrons are taken to have one mean free path λ, which isn't calculated. Correlations that make electrons heavier are left out."], "structure": {"cell": {"a": 4.102, "b": 5.787, "c": 20.378}, "sites": [["Th", "2a", 0, 0, 0], ["Th", "4i", 0, 0, 0.1995], ["Th", "4i", 0, 0, 0.3961], ["As", "2d", 0.5, 0, 0.5], ["S", "4j", 0.5, 0, 0.0998], ["S", "4j", 0.5, 0, 0.2973]], "relaxed_in": "r²SCAN", "starting_structure": "a calculated one from the Alexandria database"}, "values": {"plasma_frequency_eV": 5.01, "rms_fermi_velocity_1e5_m_per_s": 6.18, "resistivity_times_mean_free_path_1e-16_ohm_m2": 12.8, "lowest_plasma_frequency_eV": 4.92, "highest_plasma_frequency_eV": 5.13, "resistivity_times_mean_free_path_along_best_axis_1e-16_ohm_m2": 12.5, "resistivity_times_mean_free_path_along_worst_axis_1e-16_ohm_m2": 13.4}, "ground_state": {"method": "r²SCAN", "program": "dft", "energy_above_hull_meV_per_atom": 9, "magnetic_order": "none"}, "notes_on_the_results": {"notes": ["The plasma frequency is 5.13 eV along a, 4.96 along b and 4.92 along c, with a root mean square of 5.01. On their own k-mesh, these sums have 0.61 states per eV and atom at the Fermi level.", "The resistivity times λ is 12.5 × 10⁻¹⁶ Ω m² along b, 12.6 along a and 13.4 along c, with a harmonic mean of 12.8."]}, "run_times": {"this_property": ["r²SCAN single point with band energies, 8 runs (10 atoms, 240 k-points): from 20 s (bands at 65 k-points) to 88 s (bands at 320 k-points) on 4 vCPUs, summing to 7.5 min.", "r²SCAN single point with band energies, 7 runs (10 atoms, 240 k-points): from 25 s (bands at 1,525 k-points) to 50 s (bands at 1,322 k-points) on 16 vCPUs, summing to 4.1 min.", "r²SCAN single point with band energies (10 atoms, 240 k-points, bands at 1,525 k-points): 4 s on one H100 GPU.", "BoltzTraP2, band interpolation and Boltzmann transport, 5 runs (10 atoms): from 6 s (9 bands, 65 irreducible k-points) to 40 s (10 bands, 2,645 irreducible k-points) on 4 vCPUs (Intel Xeon), summing to 73 s.", "BoltzTraP2, band interpolation and Boltzmann transport (10 atoms, 10 bands, 7,623 irreducible k-points): 3.8 min on 32 vCPUs (AMD EPYC).", "Together these used 3.7 vCPU-hours and 4 s of an H100."]}}